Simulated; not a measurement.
{"formula": "Rb3Ag2NpBr9", "space_group": "P-3m1", "property": "magnetic ground state among collinear orders", "method": {"name": "r²SCAN+rVV10", "program": "dft", "known_error": "On compounds of Ce, Yb and the actinides in our tests, it told rightly whether a magnet has a net moment or is an antiferromagnet in 29 of 41, and gave moments to 30 of 43 that have no magnetic order."}, "notes": ["The moments are spins alone, and a site's is that within a sphere whose radius is about 0.4 of its atom's shortest bond.", "The values with spin–orbit coupling rest on a further run, with no atom moved and the spins started along c. All the others leave it out. A small change in an actinide's spin doesn't show that the coupling matters little.", "A partly filled 5f shell has several states in r²SCAN, and a calculation can end in one that is up to 0.1 eV per atom above the lowest, with another gap and another ranking of the magnetic orders.", "The moments on neptunium are the spins alone, without the orbital moment, which opposes the spin and is usually as large or larger. The real moments on neptunium, and their order, may be quite different, or they may vanish.", "r²SCAN puts the filled 5f levels of neptunium too high and the empty ones too low, so the real gap may be much wider than r²SCAN's, as it was by 1.5 to 2 eV in our tests of three dioxides.", "The nearest spins form triangles, whose three spins can't all be opposed. So a non-collinear order, which this search leaves out, may be lower."], "caution": "Some of these results are doubtful; see the notes after them.", "values": {"magnetic_order": "antiferromagnetic", "kind_of_order_is_decided_in_this_method": true, "net_moment_μB_per_formula_unit": 0.0, "site_moments_μB": {"Np": [3.07, -3.07]}, "with_spin_orbit": {"sizes_of_spin_moments_μB": {"Np": 2.9}}, "without_it_on_the_same_k_points": {"sizes_of_spin_moments_μB": {"Np": 3.07}}, "list_of_orders": [{"order": "the ground state's order (spins opposed in 2/3 of the Np–Np pairs at 7.82 Å and all at 9.72 Å)", "energy_meV_per_magnetic_atom": -4.7}, {"order": "spins opposed in 2/3 of the Np–Np pairs at 7.82 Å and none at 9.72 Å", "energy_meV_per_magnetic_atom": -4.0}, {"order": "spins opposed in none of the Np–Np pairs at 7.82 Å and all at 9.72 Å", "energy_meV_per_magnetic_atom": -1.5}, {"order": "parallel spins", "energy_meV_per_magnetic_atom": 0}]}, "structure": {"cell": {"a": 7.816, "c": 9.722}, "sites": [["Rb", "1a", 0, 0, 0], ["Rb", "2d", "1/3", "2/3", 0.2744], ["Ag", "2d", "1/3", "2/3", 0.8473], ["Np", "1b", 0, 0, 0.5], ["Br", "3e", 0.5, 0, 0], ["Br", "6i", 0.1662, 0.8338, 0.6646]], "relaxed_in": "r²SCAN+rVV10", "starting_structure": "a calculated one from the Alexandria database"}, "ground_state": {"method": "r²SCAN+rVV10", "program": "dft", "energy_above_hull_meV_per_atom": 47}, "notes_on_the_results": {"notes": ["By their coarse meshes of k-points, the list's energies can be several meV off.", "Spins are opposed in 2/3 of the Np–Np pairs at 7.82 Å and in all at 9.72 Å. The spins form alternating (011) layers, 5.6 Å apart. With its spins parallel, the net moment is 3.00 μB per formula unit, which counts the spin outside the spheres too.", "This is the lowest state found from four collinear starts. The list's distances and energies, per Np, are from rougher runs with fewer k-points, on the structure relaxed from parallel spins. With the full k-points, and relaxed only where that promised a gain, this state lies 4.6 meV per Np below parallel spins. Relaxing this order promised next to no gain, so its structure is the one to which the parallel start relaxed.", "The ground state's band edges weren't searched for again with spin–orbit coupling, so its gap with that may be too wide."]}}